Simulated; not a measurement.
{"material": "amorphous Hf₉₂Al₈ oxynitride with 27% N", "nominal_atomic_percent": {"Al": 2.93, "Hf": 33.74, "N": 17.1, "O": 46.23}, "how_its_cells_were_made": "The learned potential PET-MAD-S 1.6 cooled 6 melts of about 100 atoms (starting temperature 4100 to 4500 K) at 90 to 290 K/ps, with its pressure corrected to DFT's, to 45% of their starting temperature, and then to 300 K in a few ps. VASP, in r²SCAN+rVV10 without spin, then relaxed each glass's atoms and volume at 0 K. Springs kept the hot anions from pairing. So fast a quench leaves more disorder than a real glass has, and the composition may really crystallise or unmix.", "cell": "Number 4 of 6. One cell's values scatter about the glass's.", "atoms_in_the_cell": {"Al": 3, "Hf": 33, "N": 17, "O": 45}, "structure": {"method": "A learned potential's quench, last relaxed in r²SCAN+rVV10 by our DFT code.", "cubic_cell_side_angstrom": 10.669, "positions_angstrom": {"Al": [[1.57, 7.5, 10.39], [7.28, 9.16, 4.27], [2.52, 2.53, 2.65]], "Hf": [[2.42, 0.29, 4.78], [8.93, 0.42, 2.84], [0.98, 3.58, 5.6], [10.23, 2.95, 8.54], [8.61, 1.71, 6.14], [1.7, 10.09, 1.8], [7.99, 4.35, 3.05], [4.0, 5.29, 4.78], [5.05, 10.53, 2.62], [5.09, 0.35, 6.91], [9.65, 6.48, 5.58], [4.84, 7.33, 2.07], [1.35, 5.35, 2.78], [4.44, 9.31, 9.7], [2.22, 0.32, 8.27], [7.34, 3.9, 9.59], [9.53, 6.19, 8.92], [7.57, 7.9, 10.64], [10.19, 9.75, 5.7], [1.88, 6.01, 7.6], [6.82, 4.81, 6.34], [2.02, 7.85, 4.44], [4.13, 3.55, 7.58], [2.44, 4.28, 10.66], [4.69, 7.9, 6.26], [5.01, 6.15, 9.4], [10.09, 10.6, 10.38], [9.26, 7.13, 2.29], [7.68, 9.15, 7.37], [10.01, 3.12, 1.0], [6.92, 0.65, 10.21], [5.35, 3.57, 1.38], [6.02, 2.25, 4.41]], "N": [[9.03, 10.59, 7.23], [7.78, 3.42, 4.94], [3.18, 4.94, 8.86], [9.61, 0.7, 4.65], [3.61, 1.63, 7.73], [3.26, 6.59, 3.25], [5.7, 6.28, 5.48], [1.2, 9.7, 3.72], [0.41, 5.16, 4.59], [0.06, 0.76, 1.41], [8.54, 8.39, 5.59], [5.84, 4.51, 8.19], [6.17, 10.33, 8.64], [0.2, 4.85, 7.53], [8.24, 9.91, 0.25], [3.02, 6.75, 6.03], [6.94, 0.3, 3.6]], "O": [[0.43, 0.99, 8.92], [8.26, 3.07, 7.89], [2.71, 4.27, 6.3], [3.43, 2.9, 0.99], [8.9, 1.89, 10.19], [0.77, 8.99, 0.27], [5.98, 2.53, 10.27], [8.75, 8.98, 3.0], [3.71, 9.58, 7.69], [8.79, 2.48, 2.47], [8.51, 6.11, 3.96], [5.42, 7.67, 8.14], [1.68, 2.14, 4.34], [1.38, 10.51, 6.45], [3.63, 8.96, 1.76], [0.69, 7.09, 8.91], [1.63, 6.0, 0.7], [8.53, 7.99, 8.74], [3.05, 4.06, 3.4], [3.52, 9.15, 4.94], [6.59, 1.49, 6.34], [9.43, 7.06, 0.27], [7.22, 6.99, 1.76], [1.15, 3.45, 1.91], [0.5, 7.76, 5.93], [3.01, 0.77, 2.61], [5.07, 3.62, 5.72], [5.89, 4.3, 3.23], [2.84, 10.43, 10.1], [0.52, 7.25, 2.94], [9.78, 4.96, 2.01], [10.51, 2.34, 6.64], [0.89, 3.26, 10.07], [3.2, 7.58, 9.68], [9.36, 4.42, 9.9], [4.57, 5.39, 0.68], [5.49, 7.85, 0.09], [7.15, 5.98, 9.74], [8.43, 5.87, 7.09], [5.45, 10.53, 0.63], [5.32, 1.92, 2.52], [6.11, 9.41, 5.92], [5.8, 8.63, 3.28], [7.33, 4.06, 1.05], [4.44, 0.91, 4.91]]}}, "density": {"method": "The volume that VASP's r²SCAN+rVV10 gave after the learned potential's quench.", "known_error": "It was 4% from the measured density (root mean square) in 45 oxide glasses and dense films.", "g_per_cm3": 9.48}, "thermal_conductivity": {"method": "Calculated by the harmonic theory of Allen and Feldman, in r²SCAN+rVV10 without spin, by our plane-wave PAW DFT code. That relaxed the cell's atoms again at its volume, to 0.003 eV/Å, and found its force constants by perturbation theory, at 500 eV and Γ. They were interpolated to 4×4×4 wavevectors, with the long-ranged forces of the Born charges. A mode's diffusivity sums its couplings to the others by the heat flux, and we gave that sum's delta function a Gaussian's standard deviation of 1.2 meV, which is four spacings of the lower half of the modes. The modes have Bose–Einstein statistics, and the structure is frozen at every temperature. Anharmonicity, the long free paths of sound waves, any electrons' heat and a film's interfaces are left out.", "known_error": "It usually reads low, and it failed its check on films. For about 55 bulk oxide glasses at room temperature, it gave a median 0.8 of the measured value, and 0.65 to 1.1 for eight in ten. About a quarter of those were measured as diffusivities, which we multiplied by our own heat capacities. For 19 oxide and nitride films the median was 0.8 too, but that range was 0.5 to 1.6, and it predicted the changes between one laboratory's films no better than assuming none. In–Zn and In–Ga–Zn oxides read 0.45 to 0.75, and no oxide of Hf or Zr could be checked. Other temperatures are nearly unchecked, and the cold values can be much lower still, as Si₃N₄'s was at 100 K.", "at_300_k_w_per_m_k": 0.768, "along_x_y_and_z_at_300_k_w_per_m_k": [0.8, 0.743, 0.76], "by_temperature_w_per_m_k": {"100 K": 0.382, "150 K": 0.518, "200 K": 0.626, "250 K": 0.708, "300 K": 0.768, "400 K": 0.844, "500 K": 0.887, "600 K": 0.913}}, "dielectric_response": {"method": "Perturbation theory in r²SCAN+rVV10 by our DFT code, on a shifted 2×2×2 mesh, with the ions' part from the harmonic modes at Γ. One soft mode can dominate that part in a cell.", "known_error": "These weren't themselves checked against measurements. In 356 oxide cells both constants were a median 2% above those of a method in VASP, whose static constant erred by about 25% against measured oxides. That one was 1.6 to 1.8 times too high for five of nine films with much La or Zr, and only 0.4 to 0.6 of the four highest measured constants, those of Nb₂O₅, SrTa₂O₆, LaLuO₃ and a bismuth borate.", "electronic_dielectric_constant": 5.17, "static_dielectric_constant": 21.3, "mean_born_charges_e": {"Al": 3.19, "Hf": 4.85, "N": -3.12, "O": -2.59}}, "notes_on_the_results": {"remarks": ["2 of the 6 melts showed Bragg peaks at first, and ended amorphous only when cooled again, faster."]}, "run_times": ["r²SCAN+rVV10 relaxation, perturbation theory with a field and Allen–Feldman sums in our DFT code (98 atoms): 861 s on 16 vCPUs (AMD EPYC)."]}